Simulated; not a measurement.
{"formula": "NpHfN2Te", "space_group": "P2_1/m", "property": "band gap", "method": {"name": "HSE06, without phonons or spin–orbit coupling", "program": "dft", "known_error": "We have no test on such magnets, and in our tests on four magnetic dioxides of actinides HSE06 missed the measured gap by 0.3 eV on average."}, "notes": ["Whether the gap is direct is judged in the zone of the magnetic cell, which is twice as large as the crystal's primitive cell and folds its bands.", "Spin–orbit coupling, which is left out, splits a partly filled f shell, and may change this gap markedly.", "The remaining notes are on the crystal's structure and ground state.", "A partly filled 5f shell has several states in r²SCAN, and a calculation can end in one that is up to 0.1 eV per atom above the lowest, with another gap and another ranking of the magnetic orders.", "The ground state's moments on neptunium are the spins alone, without the orbital moments that spin–orbit coupling brings. The real moments on neptunium, and their order, may be quite different, or they may vanish.", "r²SCAN puts the filled 5f levels of neptunium too high and the empty ones too low, so the real gap may be much wider than r²SCAN's.", "r²SCAN can choose the wrong magnetic order, or give one to a crystal that really has none."], "caution": "The crystal's structure or ground state is in some doubt; see the notes after the results.", "structure": {"cell": {"a": 6.811, "b": 4.025, "c": 7.537, "beta": 109.03}, "sites": [["Np", "2e", 0.1746, 0.25, 0.4296], ["Hf", "2e", 0.1354, 0.25, 0.9149], ["N", "2e", 0.9762, 0.25, 0.62], ["N", "2e", 0.9854, 0.25, 0.1158], ["Te", "2e", 0.5364, 0.25, 0.2339]], "relaxed_in": "r²SCAN", "starting_structure": "a calculated one from the Alexandria database"}, "values": {"band_gap_eV": 1.51, "gap_type": "indirect, but nearly direct", "least_direct_gap_eV": 1.53, "band_gap_with_spin_orbit_eV": null}, "ground_state": {"method": "r²SCAN", "program": "dft", "energy_above_hull_meV_per_atom": 30, "band_gap_eV": 0.65, "band_gap_with_spin_orbit_eV": 0.58, "magnetic_order": "antiferromagnetic"}, "notes_on_the_results": {"notes": ["HSE06 with spin–orbit coupling isn't set up here for magnets. The change that the coupling makes in r²SCAN would leave a gap of 1.44 eV, but what it does to this partly filled shell there needn't hold in HSE06.", "The remaining notes are on the crystal's structure and ground state.", "In its magnetic order, a distortion strains the crystal by up to 0.4%, which is averaged out in the structure that is given.", "The ground state's band edges weren't searched for again with spin–orbit coupling, so its gap with that may be too wide."]}, "run_times": {"this_property": ["HSE06 single point with band energies, 2 runs (20 atoms, 3×3×3 k-mesh, bands at 9 k-points, spin-polarised): 34 to 51 min each on 16 vCPUs (Intel Xeon).", "PBEsol+U single point, with its SCF unconverged (20 atoms, 8 k-points, spin-polarised): 62 s on 4 vCPUs (AMD EPYC).", "PBEsol+U single point, 2 runs (20 atoms, 8 k-points, spin-polarised): 69 s to 11 min each on 4 vCPUs (Intel Xeon).", "PBEsol+U search for the lowest filling of the orbitals (20 atoms, 8 k-points, spin-polarised, light settings): 14 min on 4 vCPUs (Intel Xeon).", "Together these used 24 vCPU-hours."]}}